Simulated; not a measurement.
{"formula": "Sr2PdCu3Ga4", "space_group": "P-4m2", "property": "electric field gradients and quadrupole couplings", "method": {"name": "r²SCAN", "program": "our DFT code", "known_error": "In our tests on 74 crystals, 83 quadrupole couplings of various elements lay typically 10% from the measured ones, and within 25% four times in five, though small ones can be far off."}, "notes": ["The gradients are for atoms at rest. Vzz is the tensor's principal value of largest size. A coupling is the size of eQVzz/h, for the isotope's tabulated quadrupole moment Q (Stone, IAEA, INDC(NDS)-0833, 2021). A site's number counts its element's sites in the structure's order.", "The gradient at Pd is what is left of large parts that cancel. In our repeats of gradients over 0.3 × 10²¹ V/m² that passed our other checks, our DFT code's and VASP's sizes differed by over a quarter at 3 of 36 sites of Pd and 12 of 55 of Pt."], "caution": "Some of these results are doubtful; see the notes after them.", "structure": {"cell": {"a": 4.287, "c": 10.358}, "sites": [["Sr", "2g", 0, 0.5, 0.2513], ["Pd", "1a", 0, 0, 0], ["Cu", "1b", 0.5, 0.5, 0], ["Cu", "2g", 0, 0.5, 0.6285], ["Ga", "1c", 0.5, 0.5, 0.5], ["Ga", "1d", 0, 0, 0.5], ["Ga", "2g", 0, 0.5, 0.8756]], "relaxed_in": "r²SCAN", "starting_structure": "a calculated one from the Alexandria database"}, "values": {"sites": {"Sr": {"Vzz_1e21_V_per_m2": -0.42, "asymmetry": 0.34, "isotope": "87Sr", "quadrupole_coupling_size_MHz": 3.07, "highest_NQR_line_MHz": 0.507}, "Pd": {"Vzz_1e21_V_per_m2": 5.24, "asymmetry": 0.0, "isotope": "105Pd", "quadrupole_coupling_size_MHz": 83.6, "highest_NQR_line_MHz": 25.1}, "Cu1": {"Vzz_1e21_V_per_m2": 1.51, "asymmetry": 0.0, "Vzz_axis": "along c", "isotope": "63Cu", "quadrupole_coupling_size_MHz": 8.03, "highest_NQR_line_MHz": 4.02}, "Cu2": {"Vzz_1e21_V_per_m2": -0.64, "asymmetry": 0.09, "Vzz_axis": "along c (towards a neighbouring Ga)", "isotope": "63Cu", "quadrupole_coupling_size_MHz": 3.42, "highest_NQR_line_MHz": 1.71}, "Ga1": {"Vzz_1e21_V_per_m2": -4.28, "asymmetry": 0.0, "isotope": "69Ga", "quadrupole_coupling_size_MHz": 17.7, "highest_NQR_line_MHz": 8.85}, "Ga2": {"Vzz_1e21_V_per_m2": -4.58, "asymmetry": 0.0, "isotope": "69Ga", "quadrupole_coupling_size_MHz": 18.9, "highest_NQR_line_MHz": 9.47}, "Ga3": {"Vzz_1e21_V_per_m2": -0.72, "asymmetry": 0.98, "isotope": "69Ga", "quadrupole_coupling_size_MHz": 2.97, "highest_NQR_line_MHz": 1.7}}}, "ground_state": {"method": "r²SCAN", "program": "our DFT code", "energy_above_hull_meV_per_atom": 51, "magnetic_order": "none"}, "notes_on_the_results": {"notes": ["At Cu2, a coarser mesh of k-points changes the gradient by 16%.", "By Löwdin's projections, Cu1's d orbitals hold 9.71 electrons, and dxy + dx²−y² − (dxz + dyz)/2 − dz² is −0.01, with z along the axis of Vzz; Cu2's d orbitals hold 9.70 electrons, and dxy + dx²−y² − (dxz + dyz)/2 − dz² is −0.02, with z along the axis of Vzz. These counts move charge from anions to cations, so they compare only between sites with like neighbours, and to about 0.03 electron. A positive imbalance makes Vzz more positive, but uneven p orbitals, which aren't counted, often outweigh it.", "At Sr, Pd, Ga1, Ga2 and Ga3, a coarser mesh of k-points may change the gradient by up to a quarter, or by 0.04 × 10²¹ V/m² where it is small.", "Where the asymmetry is near 1, Vzz's sign and axis say little."]}, "run_times": {"this_property": ["Our DFT code, r²SCAN single point with electric field gradients (10 atoms, 2,048 k-points): 39 s on 16 vCPUs (AMD EPYC).", "Our DFT code, r²SCAN single point with electric field gradients (10 atoms, 968 k-points): 62 s on 4 vCPUs (AMD EPYC).", "Our DFT code, r²SCAN single point (10 atoms, 486 k-points): 59 s on 4 vCPUs (AMD EPYC).", "Together these used 18 vCPU-minutes."]}}